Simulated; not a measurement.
{"formula": "AgBiSe2", "space_group": "R-3m", "property": "Seebeck coefficient against doping and temperature", "of": {"carriers": "electrons"}, "method": {"name": "Boltzmann equation at a constant relaxation time, on r²SCAN's bands with spin–orbit coupling", "program": "The DFT code and BoltzTraP2 26.3.1", "known_error": "In our tests on 18 doped crystals with gaps under 1 eV in r²SCAN, it missed 76 measured coefficients by 24 μV/K in the median, and nine in ten by under 100."}, "notes": ["BoltzTraP2 interpolated the bands from 648 k-points that symmetry leaves distinct, and misses further points near the edges by about 2 meV.", "Each mass is that of one parabolic band with as many electrons and the same conductivity or Seebeck coefficient. Those are of the electrons alone, and count the undoped crystal's own among them.", "The values without an axis are for grains of all orientations side by side.", "While one sign of carrier conducts, the coefficient depends on how the relaxation time changes with energy, and not on its length. The second set of values has scattering in proportion to the density of states, which in doped crystals missed measurements by more, nearly always falling short, and sometimes had the wrong sign.", "Doping only moves the Fermi level in the static crystal's bands, which is crude at 10²¹ per cm³. Phonon drag and polarons are left out, and whether the crystal can be so doped or so heated isn't calculated.", "The remaining notes are on the crystal's structure and ground state.", "A measured crystal that otherwise matches it is reported with a distortion to a lower symmetry, which the calculated one lacks.", "r²SCAN puts Cu's and Ag's filled d levels too high, so such a compound's gap is typically 0.6 to 1.1 eV too narrow, and can close.", "With spin–orbit coupling a gap in r²SCAN is usually too narrow, so it needn't be nearer the real one than the gap without."], "caution": "Some of these results are doubtful; see the notes after them.", "structure": {"cell": {"a": 4.171, "c": 19.801}, "sites": [["Ag", "3a", 0, 0, 0], ["Bi", "3b", 0, 0, 0.5], ["Se", "6c", 0, 0, 0.2538]], "relaxed_in": "r²SCAN", "starting_structure": "a measured one from the Crystallography Open Database"}, "values": {"net_doping_per_cm3": [1e+18, 1e+19, 1e+20, 1e+21], "seebeck_coefficient_microvolt_per_K": {"300 K": [-342, -207, -80, -36], "600 K": [91, -106, -153, -78], "900 K": [115, 73, -150, -115]}, "seebeck_coefficient_with_scattering_by_density_of_states_microvolt_per_K": {"300 K": [-288, -121, -33, -12], "600 K": [-161, -170, -67, -21], "900 K": [-87, -97, -95, -33]}, "seebeck_coefficient_by_axis_microvolt_per_K": {"a": {"300 K": [-355, -211, -80, -31], "600 K": [26, -147, -149, -69], "900 K": [68, 27, -155, -103]}, "c": {"300 K": [-215, -163, -64, -60], "600 K": [372, 201, -211, -125], "900 K": [291, 265, -106, -171]}}, "conductivity_over_relaxation_time_1e18_per_ohm_m_s": {"300 K": [0.11, 0.97, 8.1, 44], "600 K": [1.2, 1.4, 7.2, 45], "900 K": [4.8, 4.7, 7.3, 45]}, "conductivity_over_relaxation_time_by_axis_1e18_per_ohm_m_s": {"a": {"300 K": [0.14, 1.3, 12, 56], "600 K": [1.4, 1.8, 10, 56], "900 K": [5.7, 5.7, 9.8, 55]}, "c": {"300 K": [0.03, 0.23, 0.97, 22], "600 K": [0.65, 0.48, 1.3, 24], "900 K": [3.0, 2.7, 2.4, 26]}}, "undoped_seebeck_coefficient_microvolt_per_K": {"300 K": 112, "600 K": 118, "900 K": 119}, "undoped_seebeck_coefficient_with_scattering_by_density_of_states_microvolt_per_K": {"300 K": -315, "600 K": -155, "900 K": -86}, "undoped_seebeck_coefficient_by_axis_microvolt_per_K": {"a": {"300 K": 26, "600 K": 52, "900 K": 73}, "c": {"300 K": 457, "600 K": 383, "900 K": 293}}, "undoped_conductivity_over_relaxation_time_1e18_per_ohm_m_s": {"300 K": 0.038, "600 K": 1.2, "900 K": 4.8}, "undoped_conductivity_over_relaxation_time_by_axis_1e18_per_ohm_m_s": {"a": {"300 K": 0.045, "600 K": 1.4, "900 K": 5.7}, "c": {"300 K": 0.023, "600 K": 0.69, "900 K": 3.1}}, "undoped_carriers_of_each_sign_per_cm3": {"300 K": 1.8e+17, "600 K": 6.4e+18, "900 K": 3.1e+19}, "fermi_level_above_the_conduction_band_bottom_eV": {"300 K": [-0.04, 0.03, 0.15, 0.39], "600 K": [-0.06, -0.02, 0.12, 0.38], "900 K": [-0.04, -0.03, 0.07, 0.36]}, "conductivity_mass_in_electron_masses": {"300 K": [0.28, 0.29, 0.35, 0.64], "600 K": [0.34, 0.34, 0.39, 0.62], "900 K": [0.42, 0.42, 0.45, 0.62]}, "seebeck_mass_in_electron_masses": {"300 K": [0.43, 0.48, 0.6, 1.2], "600 K": [0.59, 0.6, 0.69, 1.4], "900 K": [0.78, 0.78, 0.85, 1.4]}, "highest_power_factor_over_relaxation_time_1e10_W_per_m_K2_s": {"300 K": 6.0, "600 K": 28, "900 K": 61}, "doping_at_that_power_factor_per_cm3": {"300 K": 4e+20, "600 K": 1e+21, "900 K": 1e+21}, "seebeck_coefficient_at_that_power_factor_microvolt_per_K": {"300 K": -50, "600 K": -78, "900 K": -115}, "with_a_coefficient_of_at_least_100_microvolt_per_K": {"highest_power_factor_over_relaxation_time_1e10_W_per_m_K2_s": {"300 K": 5.7, "600 K": 21}, "doping_at_that_power_factor_per_cm3": {"300 K": 5e+19, "600 K": 4e+20}, "seebeck_coefficient_at_that_power_factor_microvolt_per_K": {"300 K": -115, "600 K": -101}}, "gap_of_these_bands_eV": 0.23}, "ground_state": {"method": "r²SCAN", "program": "dft", "energy_above_hull_meV_per_atom": 0, "magnetic_order": "none"}, "notes_on_the_results": {"notes": ["The undoped crystal's own electrons and holes change the coefficient by 10 μV/K or more up to 10¹⁸ per cm³ at 300 K, up to 10¹⁹ at 600 K and up to 10²⁰ at 900 K, and the second set's often at heavier doping and lower temperature too. Those values, of which some even have their sign reversed, hang on the gap, and on giving electrons and holes the same relaxation time. r²SCAN usually makes a gap too narrow. HSE06 gives these bands a gap of 0.38 eV.", "The bands have a gap of 0.23 eV, against a gap of 0.50 eV without spin–orbit coupling.", "Within 0.3 eV of their bottom, the conduction bands have minima at the zone-boundary point k = (0, 0, 1.5) (one valley), at Γ (one valley, 0.05 eV higher) and at a point near k = (0, 0.17, 0.42) (6 valleys, 0.22 eV higher). Here k is in the reciprocal axes of the conventional cell. Valleys with a barrier of under 15 meV between them count as one.", "The undoped values hang on the gap, and the coefficient above all on the assumption that electrons and holes have the same relaxation time. At 300, 600 and 900 K the two sets disagree even in its sign, so the bands alone don't settle it.", "The highest power factor is sought among the dopings of 10¹⁷ to 10²¹ per cm³ that give the coefficient the carriers' own sign, and leave the Fermi level within 0.5 eV of the gap. At 600 and 900 K it is still rising at one of those limits. At 300 and 600 K its coefficient is under 100 μV/K in size, so the carriers' own conduction of heat would leave a poor thermoelectric.", "The remaining notes are on the crystal's structure and ground state.", "The crystal's relaxation began in space group P-3m1 with 12 atoms in the primitive cell, and ended within 0.03 Å of the higher symmetry of space group R-3m.", "Learned potentials relaxed some other structures of this formula and put them higher, and DFT didn't calculate them, so one may still be lower."]}, "run_times": {"this_property": ["r²SCAN+SOC single point with band energies (4 atoms, 196 k-points, bands at 48 k-points): 15 s on 4 vCPUs (AMD EPYC).", "r²SCAN+SOC single point with band energies, 3 runs (4 atoms, 196 k-points): from 11 s (bands at 175 k-points) to 23 s (bands at 264 k-points) on 16 vCPUs (AMD EPYC), summing to 48 s.", "BoltzTraP2, band interpolation and Boltzmann transport (4 atoms, 3 bands, 648 irreducible k-points): 29 s on 4 vCPUs (AMD EPYC).", "BoltzTraP2, band interpolation and search for valleys (4 atoms, 3 bands, 648 irreducible k-points): 26 s on 4 vCPUs (AMD EPYC).", "Together these used 17 vCPU-minutes."]}}